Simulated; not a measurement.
{"material": "amorphous Ti₅₇Hf₂₆Ta₁₇ oxide", "nominal_atomic_percent": {"Hf": 8.43, "O": 67.59, "Ta": 5.51, "Ti": 18.48}, "how_its_cells_were_made": "The learned potential PET-MAD-S 1.6 cooled 6 melts of about 100 atoms (starting temperature 3000 to 4200 K) at 67 to 93 K/ps, with its pressure corrected to DFT's, to 45% of their starting temperature, and then to 300 K in a few ps. VASP, in r²SCAN+rVV10 without spin, then relaxed each glass's atoms and volume at 0 K. Springs kept the hot anions from pairing. So fast a quench leaves more disorder than a real glass has, and the composition may really crystallise or unmix.", "cells": 6, "density": {"method": "The volume that VASP's r²SCAN+rVV10 gave after the learned potential's quench.", "known_error": "It was 4% from the measured density (root mean square) in 45 oxide glasses and dense films.", "g_per_cm3": 6.29}, "thermal_conductivity": {"method": "Calculated by the harmonic theory of Allen and Feldman, in r²SCAN+rVV10 without spin, by our plane-wave PAW DFT code. That relaxed each cell's atoms again at its volume, to 0.003 eV/Å, and found its force constants by perturbation theory, at 500 eV and Γ. They were interpolated to 4×4×4 wavevectors, with the long-ranged forces of the Born charges. A mode's diffusivity sums its couplings to the others by the heat flux, and we gave that sum's delta function a Gaussian's standard deviation of 1.2 meV, which is four spacings of the lower half of the modes. The modes have Bose–Einstein statistics, and the structure is frozen at every temperature. Anharmonicity, the long free paths of sound waves, any electrons' heat and a film's interfaces are left out.", "known_error": "It usually reads low, and it failed its check on films. For about 55 bulk oxide glasses at room temperature, it gave a median 0.8 of the measured value, and 0.65 to 1.1 for eight in ten. About a quarter of those were measured as diffusivities, which we multiplied by our own heat capacities. For 19 oxide and nitride films the median was 0.8 too, but that range was 0.5 to 1.6, and it predicted the changes between one laboratory's films no better than assuming none. In–Zn and In–Ga–Zn oxides read 0.45 to 0.75, and no oxide of Hf or Zr could be checked. Other temperatures are nearly unchecked, and the cold values can be much lower still, as Si₃N₄'s was at 100 K.", "numerical_tests": "In tests on three to fourteen oxide cells each, other k-points, a higher cutoff or HSE06 moved the value at 300 K by under 2%. Twice the atoms moved Al₂O₃'s by 2%, and SiO₂'s by −1 ± 8%. VASP's force constants, with our own sum, agreed within 3% in two cells.", "cautions": ["Some of these results are doubtful; see the notes after them."], "at_300_k_w_per_m_k": 0.919, "its_standard_error_over_the_cells": 0.02, "by_cell_at_300_k_w_per_m_k": {"1": 0.88, "2": 0.941, "3": 0.964, "4": 0.879, "5": 0.892, "6": 0.956}, "thermal_diffusivity_at_300_k_mm2_per_s": 0.356, "by_temperature_w_per_m_k": {"100 K": 0.405, "150 K": 0.592, "200 K": 0.735, "250 K": 0.841, "300 K": 0.919, "400 K": 1.02, "500 K": 1.08, "600 K": 1.11}, "notes_on_the_results": {"cautions": ["In cell 5, some interpolated modes away from Γ are imaginary, and are left out."]}}, "minimum_thermal_conductivity": {"method": "Cahill and Pohl's formula, for comparison, with the speeds of sound from Voigt's averages of VASP's r²SCAN+rVV10 elastic constants. For those a learned potential proposed how the ions follow a strain.", "known_error": "For about 75 oxides and nitrides, the value at 300 K was a median 1.0 times the measured one, and 0.7 to 1.6 for eight in ten. Such cells' Young's moduli average about a fifth under the measured ones, so the speeds are probably a tenth low.", "longitudinal_and_transverse_speeds_km_per_s": [5.13, 2.7], "at_300_k_w_per_m_k": 1.0, "at_high_temperature_w_per_m_k": 1.1}, "thermodynamics": {"method": "Our harmonic sums over the same r²SCAN+rVV10 modes of our DFT code, at constant volume.", "known_error": "They weren't checked against measurements. They leave out anharmonicity, expansion, the glass transition and the configurational entropy.", "heat_capacity_j_per_g_k": {"100 K": 0.157, "150 K": 0.245, "200 K": 0.317, "250 K": 0.37, "300 K": 0.41, "400 K": 0.462, "500 K": 0.492, "600 K": 0.51}, "vibrational_entropy_at_300_k_j_per_k_and_mole_of_atoms": 18.4, "zero_point_energy_mev_per_atom": 72.7}, "vibrations": {"method": "Our sums over the same harmonic r²SCAN+rVV10 modes and Allen–Feldman diffusivities of our DFT code, with the cells pooled. A participation ratio is 1 where all atoms share a mode's energy equally.", "known_error": "They weren't checked against measurements. In four cells of various glasses, VASP's wavenumbers agreed within about 5 cm⁻¹ (root mean square). So small a cell describes the lowest band poorly, and overstates a localised mode's participation ratio.", "columns": ["per cent of the modes", "their mean diffusivity in mm²/s", "per cent of the conductivity at 300 K", "their mean participation ratio at Γ", "per cent of the infrared intensity at Γ, by the Born charges of every cell"], "by_wavenumber_per_cm": {"0 to 50": [1.4, 0.916, 5.0, 0.14, 0.1], "50 to 100": [6.1, 0.485, 11.3, 0.19, 0.7], "100 to 150": [7.8, 0.385, 11.1, 0.27, 1.8], "150 to 200": [8.2, 0.362, 10.7, 0.4, 3.8], "200 to 250": [8.2, 0.348, 10.0, 0.42, 5.5], "250 to 300": [8.0, 0.348, 9.3, 0.44, 8.6], "300 to 350": [8.0, 0.338, 8.5, 0.43, 10.4], "350 to 400": [7.7, 0.327, 7.4, 0.42, 11.3], "400 to 450": [7.2, 0.311, 6.2, 0.4, 8.1], "450 to 500": [6.9, 0.286, 5.0, 0.38, 10.0], "500 to 550": [6.2, 0.273, 3.9, 0.34, 9.0], "550 to 600": [5.3, 0.273, 3.1, 0.31, 8.8], "600 to 650": [4.7, 0.279, 2.5, 0.29, 7.2], "650 to 700": [3.2, 0.291, 1.6, 0.29, 4.3], "700 to 750": [2.5, 0.371, 1.4, 0.27, 2.5], "750 to 800": [2.7, 0.375, 1.4, 0.26, 2.3], "800 to 850": [2.4, 0.319, 0.9, 0.22, 2.2], "850 to 900": [1.8, 0.259, 0.5, 0.14, 1.6], "900 to 950": [1.2, 0.242, 0.3, 0.09, 1.3], "950 to 1000": [0.3, 0.106, 0.0, 0.07, 0.3]}}, "dielectric_response": {"method": "Perturbation theory in r²SCAN+rVV10 by our DFT code, on a shifted 2×2×2 mesh, with the ions' part from the harmonic modes at Γ. One soft mode can dominate that part in a cell, so these are medians over every cell.", "known_error": "These weren't themselves checked against measurements. In 356 oxide cells both constants were a median 2% above those of a method in VASP, whose static constant erred by about 25% against measured oxides. That one was 1.6 to 1.8 times too high for five of nine films with much La or Zr, and only 0.4 to 0.6 of the four highest measured constants, those of Nb₂O₅, SrTa₂O₆, LaLuO₃ and a bismuth borate.", "electronic_dielectric_constant": 5.09, "static_dielectric_constant": 26.5, "mean_born_charges_e": {"Hf": 5.42, "O": -2.59, "Ta": 6.31, "Ti": 5.15}}, "run_times": ["r²SCAN+rVV10 relaxation, perturbation theory with a field and Allen–Feldman sums in our DFT code, 6 runs (98 to 102 atoms): 544 to 748 s each on 16 vCPUs (AMD EPYC)."]}